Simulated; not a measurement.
{"formula": "AgSeF5", "space_group": "Pnma", "property": "one free layer's structure and bands, and the energy to peel it off the crystal", "method": {"name": "r²SCAN+rVV10, with HSE06 for the gap that is marked so", "program": "dft", "known_error": "In our tests its exfoliation energies lay within the wide scatter of measurements for three crystals and 35% under the one measurement for a fourth, the gaps of 11 monolayers were on average a fifth narrower than tunnelling spectra give on a substrate (which itself narrows them), and the ionisation energies of three dichalcogenides were within 0.15 eV of the usual values on a substrate, so that with the narrow gaps their affinities came out 0.4 to 0.6 eV too large, while wide-gap BN's ionisation energy was 1.5 eV too small. Those tests were all without HSE06."}, "notes": ["The layer's values leave out spin–orbit coupling.", "The shortest contact between the crystal's layers is F–F.", "The layer was relaxed with about 14 Å of vacuum between its images, keeping its symmetry, and wasn't tested for distortions or unstable vibrations. Its cell is converged to about 0.3% by its stress, with any steps made between relaxations in fixed cells.", "The space group and the ground state are the bulk crystal's, as are the sizes of the errors in the later notes, though their warnings about the method hold for the layer too.", "The remaining notes are on the crystal's structure and ground state.", "r²SCAN+rVV10 puts Cu's and Ag's filled d levels too high, so such a compound's gap is typically 1 to 2 eV too narrow, and can close."], "caution": "Some of these results are doubtful; see the notes after them.", "values": {"exfoliation_energy_meV_per_Å2": 19.1, "exfoliation_energy_meV_per_atom": 33, "layer_band_gap_eV": 3.55, "layer_gap_is_direct": true, "layer_valence_top_at": "Γ", "layer_conduction_bottom_at": "Γ", "layer_band_gap_hse06_eV": 5.09, "layer_ionisation_energy_eV": 7.28, "layer_electron_affinity_eV": 3.73, "layer_magnetic_order": "none", "layer_thickness_between_outermost_nuclei_Å": 6.42, "layer_strain_when_freed_percent": {"least": -3.5, "greatest": 0.9}, "layer_spacing_in_the_crystal_Å": 7.79, "shortest_contact_between_layers_Å": 2.78}, "structure": {"free_layer": {"layer_group_in_its_standard_setting": "p2_1/m11", "cell": {"a": 4.205, "b": 5.599, "gamma": 90.0}, "columns": ["element", "x", "y", "height_Å"], "atoms": [["Ag", 0.7784, 0.25, -1.002], ["Ag", 0.2216, 0.75, 1.002], ["Se", 0.417, 0.75, -2.417], ["Se", 0.583, 0.25, 2.417], ["F", 0.6512, 0.5227, -3.21], ["F", 0.6512, 0.9773, -3.21], ["F", 0.7186, 0.75, -1.222], ["F", 0.2617, 0.5037, -1.215], ["F", 0.2617, 0.9963, -1.215], ["F", 0.7383, 0.0037, 1.215], ["F", 0.7383, 0.4963, 1.215], ["F", 0.2814, 0.25, 1.222], ["F", 0.3488, 0.0227, 3.21], ["F", 0.3488, 0.4773, 3.21]], "relaxed_in": "r²SCAN+rVV10"}, "bulk_crystal": {"cell": {"a": 15.586, "b": 5.551, "c": 4.358}, "sites": [["Ag", "4c", 0.0617, 0.25, 0.2156], ["Se", "4c", 0.3469, 0.25, 0.0699], ["F", "4c", 0.4324, 0.25, 0.8093], ["F", "8d", 0.082, 0.5083, 0.7524], ["F", "8d", 0.195, 0.5174, 0.3152]], "relaxed_in": "r²SCAN+rVV10", "starting_structure": "a guess, made by putting other elements into another crystal's structure, and relaxing or resizing it with learned potentials"}}, "ground_state": {"method": "r²SCAN+rVV10", "program": "dft", "energy_above_hull_meV_per_atom": 0, "magnetic_order": "none"}, "notes_on_the_results": {"notes": ["Where the edges lie is less sure than the gap, since other valleys may come close.", "In HSE06, by the DFT code, at the same positions and without spin–orbit coupling, the layer's gap is 5.09 eV, direct or nearly so. The crystal's gap in HSE06 is 5.25 eV.", "The remaining notes are on the crystal's structure and ground state.", "An estimate puts this formula's other structure higher. It rests on a stored DFT result in the DFT code's r²SCAN, shifted by a fit to the scale of the DFT code's r²SCAN+rVV10. Only the shift depends on a structure that a learned potential relaxed."]}, "run_times": {"this_property": ["r²SCAN+rVV10 single point, 6 runs: from 17 s (14 atoms, 24 k-points, cell with vacuum) to 52 s (28 atoms, 48 k-points) on 4 vCPUs (Intel Xeon), summing to 3.6 min.", "r²SCAN+rVV10 single point, 4 runs (28 atoms, 48 k-points): 12 to 21 s each on 16 vCPUs (Intel Xeon), summing to 71 s.", "r²SCAN+rVV10 relaxation in a fixed cell, 6 runs (14 atoms, 24 k-points, cell with vacuum): from 6 s (8 steps) to 20 s (6 steps) on 16 vCPUs, summing to 65 s.", "r²SCAN+rVV10 single point with band energies (14 atoms, 24 k-points, bands at 56 k-points, cell with vacuum): 12 s on 16 vCPUs (AMD EPYC).", "r²SCAN+rVV10 single point with band energies (14 atoms, 24 k-points, bands at 12 k-points, cell with vacuum): 19 s on 4 vCPUs (Intel Xeon).", "HSE06 single point with band energies, 2 runs (18 k-points): 30 s (14 atoms, bands at 1 k-point, cell with vacuum) and 40 s (28 atoms, bands at 2 k-points) on 16 vCPUs (Intel Xeon).", "Together these used 74 vCPU-minutes."]}}